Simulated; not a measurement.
{"formula": "ZrIr2Pd", "space_group": "P4/mmm", "property": "Bader charges", "method": {"name": "r²SCAN, with Bader's analysis of the density", "program": "our DFT code", "known_error": "In our tests on over 100 crystals, our DFT code's and VASP's mean charges of an element differed by 0.01 e in the median, and by about 0.3 e at most, in perchlorates, where our DFT code's match a calculation with all the electrons."}, "notes": ["A Bader charge is not an oxidation state: in a salt it's usually smaller, and in an alloy it also counts how the atoms share the space.", "Our own script averages the atoms' charges, and gives any maximum of the density on a bond between two like atoms of a non-metal or metalloid to those atoms.", "Electrons between the atoms, as in an electride, count as an atom's unless the density has a maximum there.", "The values leave out spin–orbit coupling."], "structure": {"cell": {"a": 3.993, "c": 3.914}, "sites": [["Zr", "1a", 0, 0, 0], ["Ir", "2e", 0, 0.5, 0.5], ["Pd", "1c", 0.5, 0.5, 0]], "relaxed_in": "r²SCAN", "starting_structure": "a calculated one from the Alexandria database"}, "values": {"mean_charges_e": {"Zr": 1.84, "Ir": -0.73, "Pd": -0.38}, "mean_basin_volumes_Å3": {"Zr": 11.3, "Ir": 17.9, "Pd": 15.2}}, "ground_state": {"method": "r²SCAN", "program": "our DFT code", "energy_above_hull_meV_per_atom": 88, "magnetic_order": "none"}, "run_times": {"this_property": ["Our DFT code, r²SCAN single point with Bader charges (4 atoms, 3,380 k-points): 23 s on 4 vCPUs (Intel Xeon)."]}}